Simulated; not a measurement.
{"formula": "Zr2Zn2In", "space_group": "P4/mbm", "property": "plasma frequency and Fermi velocity", "method": {"name": "r²SCAN", "program": "The DFT code and BoltzTraP2 26.3.1", "known_error": "In our tests on 28 metals, its plasma frequencies missed the measured ones by 13% in the median and were mostly too high, most of all in the magnets Fe and FeSn, at 1.7 and 2.6 times the measured."}, "notes": ["BoltzTraP2 interpolated the bands from 285 irreducible k-points. The sums over the Fermi surface are at 300 K, without spin–orbit coupling. The plasma frequency is Drude's, unscreened. All electrons are taken to have one mean free path λ, which isn't calculated. Correlations that make electrons heavier are left out."], "caution": "The crystal's structure or ground state is in some doubt; see the notes after the results.", "structure": {"cell": {"a": 7.374, "c": 3.488}, "sites": [["Zr", "4g", 0.1774, 0.6774, 0], ["Zn", "4h", 0.3814, 0.8814, 0.5], ["In", "2b", 0, 0, 0.5]], "relaxed_in": "r²SCAN", "starting_structure": "a calculated one from the Alexandria database"}, "values": {"plasma_frequency_eV": 2.66, "rms_fermi_velocity_1e5_m_per_s": 3.44, "resistivity_times_mean_free_path_1e-16_ohm_m2": 25.4, "lowest_plasma_frequency_eV": 2.33, "highest_plasma_frequency_eV": 3.21, "resistivity_times_mean_free_path_along_best_axis_1e-16_ohm_m2": 17.2, "resistivity_times_mean_free_path_along_worst_axis_1e-16_ohm_m2": 33.3}, "ground_state": {"method": "r²SCAN", "program": "dft", "energy_above_hull_meV_per_atom": 47, "magnetic_order": "none"}, "notes_on_the_results": {"notes": ["The plasma frequency is 2.33 eV in the ab plane and 3.21 along c, with a root mean square of 2.66. On their own k-mesh, these sums have 0.43 states per eV and atom at the Fermi level.", "The resistivity times λ is 33.3 × 10⁻¹⁶ Ω m² in the ab plane and 17.2 along c, with a harmonic mean of 25.4.", "The remaining notes are on the crystal's structure and ground state.", "Started from a learned potential's guess instead, DFT relaxes the crystal into another form, with space group P4/mbm and 19.07 Å³ per atom, which is 22 meV per atom lower.", "The crystal lies 47 meV per atom above another structure of this formula, one from OQMD in space group Cmmm."]}, "run_times": {"this_property": ["r²SCAN single point with band energies (10 atoms, 224 k-points, bands at 54 k-points): 20 s on 4 vCPUs (Intel Xeon).", "r²SCAN single point with band energies, 4 runs (10 atoms, 224 k-points): from 9 s to 17 s (both of those: bands at 320 k-points) on 16 vCPUs, summing to 52 s.", "BoltzTraP2, band interpolation and Boltzmann transport, 3 runs (10 atoms, 5 bands): from 2 s (54 irreducible k-points) to 3 s (285 irreducible k-points) on 4 vCPUs (Intel Xeon), summing to 8 s.", "Together these used 16 vCPU-minutes."]}}